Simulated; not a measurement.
{"material": "KTaO₃/SrZr₀.₂₅Ge₀.₇₅O₃ on SrZr₀.₂₅Ge₀.₇₅O₃(001)", "family": "junctions of perovskite oxides", "design": {"substrate": "SrZr0.25Ge0.75O3", "face": "001", "first": "KTaO3", "second": "SrZr0.25Ge0.75O3"}, "junction": "KTaO₃/SrZr₀.₂₅Ge₀.₇₅O₃ on SrZr₀.₂₅Ge₀.₇₅O₃(001)", "structure": "perovskite", "substrate": "SrZr₀.₂₅Ge₀.₇₅O₃", "face": "(001)", "method": {"program": "dft", "version": "0.2.0 for most permittivities and relaxations of superlattices", "settings": "PAW at 520 eV. Each layer is relaxed in r²SCAN as a strained bulk crystal. Its band edges are those of a dielectric-dependent hybrid, which is PBE0 with its share of exact exchange set once to the inverse of the layer's electronic permittivity in r²SCAN. r²SCAN adds the shifts from a finer k-mesh and from spin–orbit coupling. The potentials at the atoms of an r²SCAN superlattice line up the two layers, whose middles are held while the interfaces relax, and the barriers are the mean of its two interfaces'."}, "check_against_measurements": {"summary": "The barrier for holes was compared with five measured junctions (Schafranek et al., 2011; Treske et al., 2015; Baniecki et al., 2017; Kim et al., 2019; Hoffmann et al., 2026), which are too few for a verdict. Two of the five are photoemission values that their authors think 0.3 and 0.4 eV too small, and two more junctions were left out since laboratories disagree. Its mean error was 0.58 eV in a value, more than the measured values' mean size of 0.34 eV, and 0.43 eV in a change between two junctions, which beats predicting no change (0.73 eV) only through one of the five. Two barriers calculated as 1.1 eV were measured as 0.16 and 0.30 eV, and one calculated as −0.54 eV as 0.15 eV. HSE06, which hadn't been chosen beforehand, did better on the same five, with 0.37 eV in a value and 0.16 eV in a change. The barrier for electrons did worse than predicting no change, with a mean error of 1.2 eV on six junctions, whose values were derived from valence offsets and gaps, or from tunnelling fits that their authors call underestimates (Kim et al., 2017 and 2019; Cho et al., 2021). Alloys and the gaps are unchecked.", "properties": {"barrier for holes": {"bar": "missed, with too few cases, an error in a change of 0.43 eV, against a bar of 0.35 and 0.73 for predicting no change, and an error in a value of 0.58 eV, against a bar of 0.17", "least_change_taken_as_resolved": "0.75 eV"}}, "failed": {"barrier for electrons": "an error in a change of 0.83 eV, against a bar of 0.13 and 0.27 for predicting no change"}}, "warnings": "An alloy is one small ordered cell, the interfaces are undoped, and the atoms don't vibrate. Whether a layer could be grown, or would relax its strain, separate or take another structure, is untested. Each bulk layer keeps a centre of inversion, so a ferroelectric is calculated unpolarised. The superlattice's free planes can polarise. In five junctions with a titanate, barring their moves in the plane changed the r²SCAN line-up by up to 0.05 eV. Relaxed in the DFT code's r²SCAN, eleven alloys' lattice constants lay from 0.1% below to 0.8% above the interpolated ones, so an alloy's strains can be out by that much. Two B cations in equal amounts are in rock-salt order, whose gap may be far from a random alloy's. The layers share an AO plane at one interface and a BO₂ plane at the other, and the barriers are the mean of the two. Those planes leave no charge even where the cations' valences differ, so any electron gas is left out.", "definitions": "The barrier for electrons is the second layer's conduction edge less the first's, and that for holes is the first's valence edge less the second's. Of the four methods, the last is the result, and the only one that the check against measurements speaks of. The substrate only sets the lattice in the plane. Strain is positive under tension, against a lattice that in an alloy is interpolated linearly between calculated ones.", "barriers_from_the_first_layer_into_the_second_eV": {"r²SCAN": {"electrons": 0.864, "holes": -0.496}, "HSE06": {"electrons": 0.861, "holes": -0.385}, "dielectric-dependent hybrid": {"electrons": 0.943, "holes": -0.169}, "that hybrid with spin–orbit coupling": {"electrons": 1.088, "holes": -0.175}}, "calculated_alignment": "staggered (type II)", "layers": [{"material": "KTaO₃", "is_an_ordered_model_of_an_alloy": false, "strains_along_the_cell_vectors_in_the_plane_percent": [-2.76, -2.76], "principal_strains_in_the_plane_percent": [-2.76, -2.76], "strain_along_the_growth_percent": 1.06, "mean_bonds_A": {"Ta–O": 1.965}, "mean_B_O_B_angles_degrees": {"in the plane": 180.0, "across the plane": 180.0}, "electronic_permittivity_r2scan": 4.85, "share_of_exact_exchange": 0.206, "orbitals_of_the_edges_r2scan": {"valence": {"O 2p": 0.999}, "conduction": {"Ta 5d": 1.0}}, "gap_eV": {"r²SCAN": 2.694, "HSE06": 3.657, "dielectric-dependent hybrid": 4.015, "that hybrid with spin–orbit coupling": 3.871}, "structure_before_relaxing_A": {"symbols": ["O", "O", "O", "O", "O", "O", "O", "O", "O", "O", "O", "O", "Ta", "Ta", "Ta", "Ta", "K", "K", "K", "K"], "cell": [[5.487, 0.0, 0.0], [0.0, 5.487, 0.0], [0.0, 0.0, 8.115363]], "positions": [[1.234575, 1.508925, -0.202894], [3.978075, 1.234575, 0.202894], [1.508925, 4.252425, -0.202894], [4.252425, 3.978075, 0.202894], [0.274336, 0.0, 2.028841], [2.469164, 2.7435, 2.028841], [1.234575, 1.508925, 4.260576], [3.978075, 1.234575, 3.854787], [1.508925, 4.252425, 4.260576], [4.252425, 3.978075, 3.854787], [-0.274336, 0.0, 6.086522], [3.017836, 2.7435, 6.086522], [0.0, 0.0, 0.0], [2.7435, 2.7435, 0.0], [0.0, 0.0, 4.057681], [2.7435, 2.7435, 4.057681], [2.7435, 0.0, 2.028841], [0.0, 2.7435, 2.028841], [2.7435, 0.0, 6.086522], [0.0, 2.7435, 6.086522]]}, "structure_after_relaxing_A": {"symbols": ["O", "O", "O", "O", "O", "O", "O", "O", "O", "O", "O", "O", "Ta", "Ta", "Ta", "Ta", "K", "K", "K", "K"], "cell": [[5.487, 0.0, 0.0], [0.0, 5.487, 0.0], [0.0, 0.0, 8.064873]], "positions": [[1.371351, 1.372149, 8.064932], [4.114851, 1.371351, -5.9e-05], [1.372149, 4.115649, 8.064932], [4.115649, 4.114851, -5.9e-05], [-8.1e-05, -3e-06, 2.016218], [2.743581, 2.743497, 2.016218], [1.371351, 1.372149, 4.032377], [4.114851, 1.371351, 4.032496], [1.372149, 4.115649, 4.032377], [4.115649, 4.114851, 4.032496], [5.487081, 3e-06, 6.048655], [2.743419, 2.743503, 6.048655], [0.0, 0.0, 0.0], [2.7435, 2.7435, 0.0], [0.0, 0.0, 4.032437], [2.7435, 2.7435, 4.032437], [2.743508, 5e-06, 2.016218], [-8e-06, 2.743505, 2.016218], [2.743492, -5e-06, 6.048655], [8e-06, 2.743495, 6.048655]]}}, {"material": "SrZr₀.₂₅Ge₀.₇₅O₃", "is_an_ordered_model_of_an_alloy": true, "strains_along_the_cell_vectors_in_the_plane_percent": [0.0, 0.0], "principal_strains_in_the_plane_percent": [0.0, 0.0], "strain_along_the_growth_percent": 0.68, "mean_bonds_A": {"Zr–O": 2.057, "Ge–O": 1.913}, "mean_B_O_B_angles_degrees": {"in the plane": 172.0, "across the plane": 180.0}, "electronic_permittivity_r2scan": 4.14, "share_of_exact_exchange": 0.242, "orbitals_of_the_edges_r2scan": {"valence": {"O 2p": 0.999}, "conduction": {"O 2s": 0.186, "O 2p": 0.229, "Zr 5s": 0.032, "Zr 4d": 0.012, "Ge 4s": 0.52, "Sr 5s": 0.014}}, "gap_eV": {"r²SCAN": 3.062, "HSE06": 4.132, "dielectric-dependent hybrid": 4.789, "that hybrid with spin–orbit coupling": 4.784}, "structure_before_relaxing_A": {"symbols": ["O", "O", "O", "O", "O", "O", "O", "O", "O", "O", "O", "O", "Zr", "Ge", "Ge", "Ge", "Sr", "Sr", "Sr", "Sr"], "cell": [[5.487, 0.0, 0.0], [0.0, 5.487, 0.0], [0.0, 0.0, 7.759]], "positions": [[1.234575, 1.508925, -0.193995], [3.978075, 1.234575, 0.193995], [1.508925, 4.252425, -0.193995], [4.252425, 3.978075, 0.193995], [0.274322, 0.0, 1.93975], [2.469178, 2.7435, 1.93975], [1.234575, 1.508925, 4.073495], [3.978075, 1.234575, 3.685505], [1.508925, 4.252425, 4.073495], [4.252425, 3.978075, 3.685505], [-0.274322, 0.0, 5.81925], [3.017822, 2.7435, 5.81925], [0.0, 0.0, 0.0], [2.7435, 2.7435, 0.0], [0.0, 0.0, 3.8795], [2.7435, 2.7435, 3.8795], [2.7435, 0.0, 1.93975], [0.0, 2.7435, 1.93975], [2.7435, 0.0, 5.81925], [0.0, 2.7435, 5.81925]]}, "structure_after_relaxing_A": {"symbols": ["O", "O", "O", "O", "O", "O", "O", "O", "O", "O", "O", "O", "Zr", "Ge", "Ge", "Ge", "Sr", "Sr", "Sr", "Sr"], "cell": [[5.487, 0.0, 0.0], [0.0, 5.487, 0.0], [0.00011, 5.2e-05, 7.811444]], "positions": [[1.284204, 1.601637, 7.811036], [3.885417, 1.284103, 0.000442], [1.601693, 4.202948, 7.811002], [4.202906, 3.885415, 0.000408], [0.000728, -4.8e-05, 2.066554], [2.742791, 2.74355, 2.012833], [1.405246, 1.339389, 3.906209], [4.147681, 1.405207, 3.905154], [1.339428, 4.081845, 3.90629], [4.081863, 4.147663, 3.905235], [5.486381, 0.0001, 5.74489], [2.744319, 2.743502, 5.798611], [0.0, -0.0, -0.0], [2.7435, 2.7435, -0.0], [5.5e-05, 2.6e-05, 3.905722], [2.743555, 2.743526, 3.905722], [2.743576, -8.1e-05, 2.04925], [0.000139, 2.743494, 2.049272], [2.743534, 0.000133, 5.762195], [-3e-05, 2.743558, 5.762173]]}}], "superlattice": {"thicknesses_A": {"KTaO₃": 22.2, "SrZr₀.₂₅Ge₀.₇₅O₃": 25.4}, "atoms_held": [1, 3, 6, 8, 11, 14, 17, 20, 23, 26, 29, 31, 34, 36, 39, 42, 45, 48, 51, 53, 56, 59, 63, 66, 70, 73, 76, 79, 82, 85, 89, 92, 95, 98, 102, 105, 108, 111, 115, 118], "structure_before_relaxing_A": {"symbols": ["O", "O", "O", "O", "O", "O", "O", "O", "O", "O", "O", "O", "O", "O", "O", "O", "O", "O", "O", "O", "O", "O", "O", "O", "O", "O", "O", "O", "O", "O", "O", "O", "O", "Ta", "Ta", "Ta", "Ta", "Ta", "Ta", "Ta", "Ta", "Ta", "Ta", "Ta", "K", "K", "K", "K", "K", "K", "K", "K", "K", "K", "K", "O", "O", "O", "O", "O", "O", "O", "O", "O", "O", "O", "O", "O", "O", "O", "O", "O", "O", "O", "O", "O", "O", "O", "O", "O", "O", "O", "O", "O", "O", "O", "O", "O", "O", "O", "O", "O", "O", "O", "Zr", "Zr", "Zr", "Ge", "Ge", "Ge", "Ge", "Ge", "Ge", "Ge", "Ge", "Ge", "Ge", "Sr", "Sr", "Sr", "Sr", "Sr", "Sr", "Sr", "Sr", "Sr", "Sr", "Sr", "Sr", "Sr"], "cell": [[5.487, 0.0, 0.0], [0.0, 5.487, 0.0], [0.000358, 0.000169, 47.565594]], "positions": [[1.371351, 1.372149, 5.9e-05], [1.371351, 1.372149, 8.064932], [1.371351, 1.372149, 16.129805], [4.114851, 1.371351, 8.064814], [4.114851, 1.371351, 16.129687], [1.372149, 4.115649, 5.9e-05], [1.372149, 4.115649, 8.064932], [1.372149, 4.115649, 16.129805], [4.115649, 4.114851, 8.064814], [4.115649, 4.114851, 16.129687], [5.486919, 5.486997, 2.016218], [5.486919, 5.486997, 10.081091], [5.486919, 5.486997, 18.145964], [2.743581, 2.743497, 2.016218], [2.743581, 2.743497, 10.081091], [2.743581, 2.743497, 18.145964], [1.371351, 1.372149, 4.032377], [1.371351, 1.372149, 12.09725], [1.371351, 1.372149, 20.162123], [4.114851, 1.371351, 4.032496], [4.114851, 1.371351, 12.097369], [4.114851, 1.371351, 20.162242], [1.372149, 4.115649, 4.032377], [1.372149, 4.115649, 12.09725], [1.372149, 4.115649, 20.162123], [4.115649, 4.114851, 4.032496], [4.115649, 4.114851, 12.097369], [4.115649, 4.114851, 20.162242], [8.1e-05, 5.487003, 6.048655], [5.487081, 5.487003, 14.113528], [2.743419, 2.743503, 6.048655], [2.743419, 2.743503, 14.113528], [2.743419, 2.743503, 22.178401], [0.0, 0.0, -0.0], [5.487, 5.487, 8.064873], [5.487, 5.487, 16.129746], [2.7435, 2.7435, 8.064873], [2.7435, 2.7435, 16.129746], [5.487, 5.487, 4.032437], [5.487, 5.487, 12.09731], [5.487, 5.487, 20.162183], [2.7435, 2.7435, 4.032437], [2.7435, 2.7435, 12.09731], [2.7435, 2.7435, 20.162183], [2.743508, 5.487005, 2.016218], [2.743508, 5.487005, 10.081091], [2.743508, 5.487005, 18.145964], [5.486992, 2.743505, 2.016218], [5.486992, 2.743505, 10.081091], [5.486992, 2.743505, 18.145964], [2.743492, 5.486995, 6.048655], [2.743492, 5.486995, 14.113528], [5.487008, 2.743495, 6.048655], [5.487008, 2.743495, 14.113528], [5.487008, 2.743495, 22.178401], [1.284122, 1.601598, 24.130854], [1.284232, 1.60165, 31.942298], [1.284342, 1.601702, 39.753742], [3.885445, 1.284116, 24.131704], [3.885555, 1.284168, 31.943148], [3.885665, 1.28422, 39.754592], [3.885417, 1.284103, 0.000442], [1.601611, 4.202909, 24.13082], [1.601721, 4.202961, 31.942264], [1.601831, 4.203013, 39.753708], [4.202934, 3.885428, 24.13167], [4.203044, 3.88548, 31.943114], [4.203154, 3.885532, 39.754558], [4.202906, 3.885415, 0.000408], [0.000756, 5.486965, 26.197816], [0.000866, 5.487017, 34.00926], [0.000976, 5.487069, 41.820704], [2.742819, 2.743563, 26.144095], [2.742929, 2.743615, 33.955539], [2.743039, 2.743667, 41.766983], [1.405274, 1.339402, 28.037471], [1.405384, 1.339454, 35.848915], [1.405494, 1.339506, 43.660359], [4.147709, 1.40522, 28.036416], [4.147819, 1.405272, 35.84786], [4.147929, 1.405324, 43.659304], [1.339456, 4.081858, 28.037552], [1.339566, 4.08191, 35.848996], [1.339676, 4.081962, 43.66044], [4.081891, 4.147676, 28.036497], [4.082001, 4.147728, 35.847941], [4.082111, 4.14778, 43.659385], [5.486299, 5.487061, 22.064708], [5.486409, 0.000113, 29.876152], [5.486519, 0.000165, 37.687596], [5.486629, 0.000217, 45.49904], [2.744347, 2.743515, 29.929873], [2.744457, 2.743567, 37.741317], [2.744567, 2.743619, 45.552761], [5.487028, 5.487013, 24.131262], [5.487138, 5.487065, 31.942706], [5.487248, 5.487117, 39.75415], [2.743528, 2.743513, 24.131262], [2.743638, 2.743565, 31.942706], [2.743748, 2.743617, 39.75415], [2.7435, 2.7435, -0.0], [5.487083, 5.487039, 28.036984], [5.487193, 5.487091, 35.848428], [5.487303, 5.487143, 43.659872], [2.743583, 2.743539, 28.036984], [2.743693, 2.743591, 35.848428], [2.743803, 2.743643, 43.659872], [2.743604, 5.486932, 26.180512], [2.743714, 5.486984, 33.991956], [2.743824, 5.487036, 41.8034], [5.487167, 2.743507, 26.180534], [0.000277, 2.743559, 33.991978], [0.000387, 2.743611, 41.803422], [2.743452, 9.4e-05, 22.082013], [2.743562, 0.000146, 29.893457], [2.743672, 0.000198, 37.704901], [2.743782, 0.00025, 45.516345], [5.486998, 2.743571, 29.893435], [5.487108, 2.743623, 37.704879], [5.487218, 2.743675, 45.516323]]}, "structure_after_relaxing_A": {"symbols": ["O", "O", "O", "O", "O", "O", "O", "O", "O", "O", "O", "O", "O", "O", "O", "O", "O", "O", "O", "O", "O", "O", "O", "O", "O", "O", "O", "O", "O", "O", "O", "O", "O", "Ta", "Ta", "Ta", "Ta", "Ta", "Ta", "Ta", "Ta", "Ta", "Ta", "Ta", "K", "K", "K", "K", "K", "K", "K", "K", "K", "K", "K", "O", "O", "O", "O", "O", "O", "O", "O", "O", "O", "O", "O", "O", "O", "O", "O", "O", "O", "O", "O", "O", "O", "O", "O", "O", "O", "O", "O", "O", "O", "O", "O", "O", "O", "O", "O", "O", "O", "O", "Zr", "Zr", "Zr", "Ge", "Ge", "Ge", "Ge", "Ge", "Ge", "Ge", "Ge", "Ge", "Ge", "Sr", "Sr", "Sr", "Sr", "Sr", "Sr", "Sr", "Sr", "Sr", "Sr", "Sr", "Sr", "Sr"], "cell": [[5.487, 0.0, 0.0], [0.0, 5.487, 0.0], [0.000358, 0.000169, 47.565594]], "positions": [[1.398399, 1.401646, -0.058346], [1.371351, 1.372149, 8.064932], [1.383757, 1.357146, 16.119685], [4.114851, 1.371351, 8.064814], [4.130441, 1.384867, 16.121645], [1.401436, 4.086856, -0.059517], [1.372149, 4.115649, 8.064932], [1.356021, 4.102766, 16.12235], [4.115649, 4.114851, 8.064814], [4.102492, 4.130692, 16.119642], [5.486001, 5.485976, 1.994738], [5.486919, 5.486997, 10.081091], [5.485909, 5.487517, 18.125636], [2.743132, 2.743259, 1.967417], [2.743581, 2.743497, 10.081091], [2.743281, 2.74364, 18.135977], [1.372635, 1.365311, 4.007771], [1.371351, 1.372149, 12.09725], [1.222361, 1.520932, 20.141377], [4.121829, 1.373584, 4.007999], [4.114851, 1.371351, 12.097369], [3.932233, 1.188726, 20.189055], [1.364357, 4.113592, 4.008114], [1.372149, 4.115649, 12.09725], [1.553453, 4.299576, 20.188139], [4.112561, 4.122822, 4.008293], [4.115649, 4.114851, 12.097369], [4.262484, 3.967672, 20.142228], [-0.000102, 5.487043, 6.040664], [5.487081, 5.487003, 14.113528], [2.743242, 2.743412, 6.034713], [2.743419, 2.743503, 14.113528], [2.741973, 2.743142, 22.141722], [0.000248, 0.000418, 0.060972], [5.487, 5.487, 8.064873], [5.486704, 5.487314, 16.096149], [2.7435, 2.7435, 8.064873], [2.743263, 2.743795, 16.14476], [5.487473, 5.486754, 4.062269], [5.487, 5.487, 12.09731], [5.486224, 5.487681, 20.104446], [2.744036, 2.743309, 3.948256], [2.7435, 2.7435, 12.09731], [2.742614, 2.744065, 20.200978], [2.743458, 5.487075, 1.964424], [2.743508, 5.487005, 10.081091], [2.742912, 5.487606, 18.105378], [5.487221, 2.74375, 1.964427], [5.486992, 2.743505, 10.081091], [5.486423, 2.74382, 18.106117], [2.743547, 5.487028, 6.033598], [2.743492, 5.486995, 14.113528], [5.487026, 2.743423, 6.033499], [5.487008, 2.743495, 14.113528], [5.485905, 2.7435, 22.252247], [1.493339, 1.392474, 24.200801], [1.284232, 1.60165, 31.942298], [1.281038, 1.606754, 39.77245], [4.054531, 1.453745, 24.211504], [3.885555, 1.284168, 31.943148], [3.880613, 1.280737, 39.773028], [4.083506, 1.397648, -0.058899], [1.431277, 4.033201, 24.211843], [1.601721, 4.202961, 31.942264], [1.60706, 4.206458, 39.771839], [3.992433, 4.094526, 24.199912], [4.203044, 3.88548, 31.943114], [4.206768, 3.880296, 39.772439], [4.087595, 4.083612, -0.06006], [-0.000283, 5.487098, 26.238948], [0.000866, 5.487017, 34.00926], [-1.9e-05, 5.485828, 41.852975], [2.743657, 2.743673, 26.191607], [2.742929, 2.743615, 33.955539], [2.74361, 2.744462, 41.810301], [1.388514, 1.359985, 28.065794], [1.405384, 1.339454, 35.848915], [1.389634, 1.348883, 43.707169], [4.128885, 1.390289, 28.066221], [4.147819, 1.405272, 35.84786], [4.138012, 1.389513, 43.707698], [1.358179, 4.097043, 28.066021], [1.339566, 4.08191, 35.848996], [1.34912, 4.097091, 43.708925], [4.098543, 4.127339, 28.065706], [4.082001, 4.147728, 35.847941], [4.097102, 4.137771, 43.709422], [5.487004, 5.487207, 22.084994], [5.486871, 7.4e-05, 29.890132], [5.486519, 0.000165, 37.687596], [5.486777, 7e-06, 45.578335], [2.743974, 2.743673, 29.95352], [2.744457, 2.743567, 37.741317], [2.742496, 2.740849, 45.601226], [5.486405, 5.486964, 24.171334], [5.487138, 5.487065, 31.942706], [5.487338, 5.487026, 39.773235], [2.742857, 2.743363, 24.237488], [2.743638, 2.743565, 31.942706], [2.743907, 2.74364, 39.763036], [2.743942, 2.743941, 0.028055], [5.487064, 5.487214, 28.061171], [5.487193, 5.487091, 35.848428], [5.488111, 5.487575, 43.711466], [2.743765, 2.743688, 28.073414], [2.743693, 2.743591, 35.848428], [2.744423, 2.744045, 43.702405], [2.743105, 5.487187, 26.21441], [2.743714, 5.486984, 33.991956], [2.744289, 5.487099, 41.842551], [5.487005, 2.743614, 26.204144], [0.000277, 2.743559, 33.991978], [0.000716, 2.743857, 41.842573], [2.742733, 2.3e-05, 22.290277], [2.74351, 0.000189, 29.909491], [2.743672, 0.000198, 37.704901], [2.744841, 0.001759, 45.577869], [5.487097, 2.743715, 29.908359], [5.487108, 2.743623, 37.704879], [5.488318, 2.745022, 45.577928]]}}, "run_times": ["r²SCAN relaxation of a strained layer in the DFT code, 4 runs (20 atoms): 24 to 38 s each on 16 vCPUs (AMD EPYC).", "r²SCAN bands and permittivity of a strained layer in the DFT code, 2 runs (20 atoms): 68 to 165 s each on 16 vCPUs (Intel Xeon).", "r²SCAN, HSE06, dielectric-dependent hybrid and spin–orbit levels of a strained layer in the DFT code, 2 runs (20 atoms): 120 to 238 s each on 16 vCPUs (AMD EPYC, Intel Xeon).", "r²SCAN relaxation of the superlattice (120 atoms): 229 s on 16 vCPUs (Intel Xeon)."]}